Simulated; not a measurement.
{"formula": "ScPO4", "space_group": "I4_1/amd", "property": "point defect", "of": {"defect": "Al on Sc's site"}, "method": {"name": "HSE06 supercell at one k-point, with the atoms held where r²SCAN left them after a search in PBEsol, and corrected for its size", "program": "VASP 6.6.1, with our DFT code for the band gap and the permittivities, and pydefect 0.10.1 for the correction", "known_error": "This sort of defect wasn't checked systematically, but donors' levels deeper than 0.1 eV were 0.3 eV from measured ones on average, and anion vacancies' 0.5 eV; it binds localised holes less deeply than our study in r²SCAN, by up to 2 eV in the widest gaps."}, "notes": ["Charges from +4 to −2 were calculated, in a supercell of 96 atoms whose images lie 11.0 Å apart. There, at one mean-value k-point, away from Γ, VASP relaxed 23 defect structures with PBEsol, and then, with r²SCAN, the best at each charge that the defect held. A relaxation stops, often at its first step in the second functional, once it is predicted to gain under 4 meV more in the first or 8 meV in the second, and that gain is counted. One that runs out of steps may have up to 50 meV left. The size correction (after Kumagai and Oba) uses a static permittivity of 10.2 to 12.7 by axis.", "An electron that might trap itself beside it wasn't sought.", "The remaining notes are on the crystal's structure and ground state.", "The gap in r²SCAN is typically 20 to 30% too narrow, by our tests."], "caution": "Some of these results are doubtful; see the notes after them.", "structure": {"origin_choice": 2, "cell": {"a": 6.591, "c": 5.793}, "sites": [["Sc", "4a", 0, 0.75, 0.125], ["P", "4b", 0, 0.25, 0.375], ["O", "16h", 0, 0.0698, 0.2065]], "relaxed_in": "r²SCAN", "starting_structure": "a measured one from the Crystallography Open Database"}, "values": {"stable_charges": null, "transition_levels": null}, "ground_state": {"method": "r²SCAN", "program": "our DFT code", "energy_above_hull_meV_per_atom": 0, "magnetic_order": "none"}, "notes_on_the_results": {"notes": ["VASP then ran HSE06 on three of the defect's structures and on the perfect cell, with the atoms held. Those are the states that were stable in r²SCAN or might become so, and the hybrid hasn't tested any other charge. The valence-band top is the perfect cell's highest level, moved by r²SCAN's step from its k-point to the true top, and the gap of 6.7 eV is HSE06's by our DFT code.", "Its levels in HSE06 aren't settled, since the study in r²SCAN, with self-interaction taken out, traps a hole on it, and the hybrid binds it less than that study does, and by under 0.6 eV if at all, on a structure from that study.", "Counting from the valence-band top, the study from r²SCAN's energies, in the same gap, has (+1/0) at 0.77 eV. That study's energy at a charge of +1 isn't plain r²SCAN's, whose self-interaction tends to spread a carrier. The trapped hole's energy is taken from its orbital, as calculated in the same structure without that carrier.", "These further numbers aren't settled. By HSE06's own states, at +2, +1 and 0, the metastable (+1/0) lies 0.17 eV above the valence-band top, and (+2/0) lies 0.48 eV above the valence-band top."]}, "run_times": {"this_property": ["Our DFT code, r²SCAN single point (12 atoms, 72 k-points): 6 s on 4 vCPUs (Intel Xeon Platinum 8375C).", "Our DFT code, HSE06 single point with band energies (12 atoms, 45 k-points, bands at 3 k-points): 20 s on 16 vCPUs (AMD EPYC).", "Our DFT code, r²SCAN single point with band energies (12 atoms, 192 k-points, bands at 4 k-points): 6 s on 4 vCPUs (AMD EPYC).", "Our DFT code, r²SCAN DFPT Γ-point phonons, permittivity and Born charges with their ground state (12 atoms, 72 k-points, further k-points of its own for the field's response): 12 s on 16 vCPUs (Intel Xeon).", "pydefect, finite-size charge corrections, 31 runs: 2 to 5 s each on 4 vCPUs, summing to 91 s.", "Its runs, timed or not, include those on the perfect crystal, and the semilocal search for the defect's structures."]}}